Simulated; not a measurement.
{"formula": "SrBiAuTe3", "space_group": "P2_1/m", "property": "phonon spectrum", "method": {"name": "harmonic phonons by finite displacements in r²SCAN+rVV10", "program": "Our DFT code for the forces and phonopy 4.13 for the interpolation, with our own scripts for the force constants and sums", "known_error": "In our tests of r²SCAN, 11 of 136 crystals with a measured structure had an imaginary mode, and in 7 crystals whose lowest mode was at 20i to 73i cm⁻¹, VASP's lay within 9 cm⁻¹ of it."}, "notes": ["The force constants are from frozen waves at 8 distinct wavevectors, on a superlattice that is at least 8 Å across.", "The LO–TO splitting is from Born charges and ε∞ found by perturbation theory in our DFT code with r²SCAN.", "The optical frequencies at Γ are without the shift of the longitudinal modes.", "The zone's boundary is listed only where a wave doubles the cell.", "The dispersion's lines are in the reciprocal axes of the conventional cell, and run from Γ up to the wave that doubles the primitive cell. A point with * is interpolated, which is least sure for the lowest branches, and can make a real mode imaginary. At ζ = 0 the longitudinal modes have their shift for that direction. On a superlattice under 10 Å across, a low mode with * can be off by half or more, as one was in our test of HfVGe.", "A negative frequency is an imaginary one.", "Wavevectors q are in the reciprocal axes of the conventional cell.", "The vibrations are calculated without spin–orbit coupling, which can shift them with such heavy atoms.", "The remaining notes are on the crystal's structure and ground state.", "The ground state's two gaps alone don't show whether spin–orbit coupling has inverted the bands.", "Without spin–orbit coupling, the gap in r²SCAN+rVV10 of a compound of Pb, Bi or Po can be far wider than the real one, as it is in PbTe and Bi₂Te₃.", "With spin–orbit coupling a gap in r²SCAN+rVV10 is usually too narrow, unless the bands are inverted, so it needn't be nearer the real one than the gap without."], "caution": "Some of these results are doubtful; see the notes after them.", "values": {"has_imaginary_modes": true, "most_imaginary_frequency_cm-1": -24, "most_imaginary_at": "Γ", "highest_frequency_cm-1": 146, "optical_frequencies_at_gamma_cm-1": [-24, 24, 27, 35, 36, 36, 45, 46, 52, 65, 66, 71, 76, 76, 79, 90, 93, 93, 100, 101, 102, 104, 107, 107, 107, 111, 116, 119, 120, 124, 126, 126, 130], "highest_longitudinal_frequency_at_gamma_cm-1": 146, "frequencies_at_zone_boundary_cm-1": {"q = (0, 0, 1/2)": [-22, 20, 20, 21, 28, 31, 34, 36, 40, 41, 48, 51, 61, 69, 69, 76, 77, 88, 90, 91, 97, 100, 101, 104, 106, 108, 109, 111, 113, 114, 118, 121, 126, 127, 135, 140], "q = (1/2, 0, 0)": [-20, 17, 23, 23, 35, 36, 37, 38, 43, 44, 49, 50, 64, 65, 75, 78, 79, 84, 86, 88, 88, 92, 97, 100, 101, 106, 108, 113, 118, 120, 121, 124, 125, 125, 137, 141], "q = (1/2, 0, 1/2)": [-20, 11, 24, 31, 31, 34, 38, 41, 42, 49, 50, 56, 66, 66, 76, 77, 81, 81, 82, 85, 89, 91, 93, 97, 99, 99, 109, 116, 119, 121, 123, 124, 127, 130, 138, 143], "q = (0, 1/2, 0)": [-14, -14, 34, 34, 39, 39, 44, 44, 56, 56, 60, 60, 70, 70, 72, 72, 86, 86, 95, 95, 100, 100, 104, 104, 106, 106, 107, 107, 114, 114, 120, 120, 122, 122, 135, 135], "q = (1/2, 1/2, 0)": [-12, -12, 34, 34, 41, 41, 47, 47, 56, 56, 62, 62, 71, 71, 73, 73, 84, 84, 92, 92, 93, 93, 102, 102, 105, 105, 109, 109, 114, 114, 121, 121, 122, 122, 137, 137], "q = (1/2, 1/2, 1/2)": [-12, -12, 35, 35, 41, 41, 46, 46, 56, 56, 65, 65, 72, 72, 76, 76, 80, 80, 90, 90, 97, 97, 102, 102, 106, 106, 111, 111, 118, 118, 120, 120, 122, 122, 133, 133], "q = (0, 1/2, 1/2)": [-10, -10, 35, 35, 41, 41, 46, 46, 57, 57, 57, 57, 70, 70, 74, 74, 81, 81, 94, 94, 102, 102, 104, 104, 106, 106, 112, 112, 115, 115, 120, 120, 124, 124, 131, 131]}, "dispersion_cm-1": {"(ζ, 0, 0)": {"ζ = 0": [-24, 0, 0, 0, 25, 27, 35, 36, 36, 45, 46, 52, 66, 69, 71, 76, 76, 80, 90, 93, 97, 100, 102, 104, 107, 107, 107, 111, 116, 119, 120, 120, 124, 126, 130, 141], "ζ = 1/4*": [-22, 12, 17, 20, 26, 32, 35, 38, 40, 44, 48, 51, 65, 66, 73, 76, 77, 81, 89, 91, 95, 97, 98, 101, 102, 106, 110, 115, 115, 119, 119, 122, 124, 126, 134, 141], "ζ = 1/2": [-20, 17, 23, 23, 35, 36, 37, 38, 43, 44, 49, 50, 64, 65, 75, 78, 79, 84, 86, 88, 88, 92, 97, 100, 101, 106, 108, 113, 118, 120, 121, 124, 125, 125, 137, 141]}, "(0, ζ, 0)": {"ζ = 0": [-16, 0, 0, 0, 24, 27, 35, 36, 36, 46, 51, 52, 65, 66, 76, 76, 79, 85, 90, 93, 93, 100, 101, 102, 104, 107, 107, 111, 116, 119, 120, 124, 126, 126, 130, 144], "ζ = 1/4*": [-17, 5, 26, 30, 31, 37, 44, 53, 56, 57, 60, 63, 65, 68, 75, 78, 84, 88, 91, 93, 95, 96, 101, 102, 104, 108, 110, 110, 113, 114, 117, 118, 118, 123, 126, 143], "ζ = 1/2": [-14, -14, 34, 34, 39, 39, 44, 44, 56, 56, 60, 60, 70, 70, 72, 72, 86, 86, 95, 95, 100, 100, 104, 104, 106, 106, 107, 107, 114, 114, 120, 120, 122, 122, 135, 135]}, "(0, 0, ζ)": {"ζ = 0": [-24, 0, 0, 0, 24, 27, 36, 36, 38, 45, 46, 52, 66, 71, 71, 76, 76, 82, 90, 93, 100, 100, 101, 102, 104, 107, 107, 111, 114, 116, 119, 120, 126, 126, 130, 146], "ζ = 1/4*": [-23, 12, 12, 21, 24, 30, 33, 35, 40, 44, 46, 51, 63, 70, 71, 76, 77, 84, 92, 92, 98, 99, 101, 104, 104, 106, 109, 111, 113, 115, 118, 121, 125, 129, 131, 144], "ζ = 1/2": [-22, 20, 20, 21, 28, 31, 34, 36, 40, 41, 48, 51, 61, 69, 69, 76, 77, 88, 90, 91, 97, 100, 101, 104, 106, 108, 109, 111, 113, 114, 118, 121, 126, 127, 135, 140]}}, "density_of_states": {"bin_width_cm-1": 10, "percent_of_modes": [1, 1, 2, 9, 6, 8, 6, 7, 7, 10, 13, 12, 8, 4, 1], "percent_imaginary": 3.7}, "mean_frequency_cm-1": null, "zero_point_energy_meV_per_atom": null, "vibrational_entropy_J_per_K_mol_atoms": null, "isochoric_heat_capacity_J_per_K_mol_atoms": null}, "structure": {"cell": {"a": 8.918, "b": 4.442, "c": 9.868, "beta": 100.74}, "sites": [["Sr", "2e", 0.1698, 0.25, 0.2656], ["Bi", "2e", 0.6646, 0.25, 0.1517], ["Au", "2e", 0.0693, 0.25, 0.5791], ["Te", "2e", 0.0993, 0.25, 0.8761], ["Te", "2e", 0.5815, 0.25, 0.8338], ["Te", "2e", 0.7414, 0.25, 0.476]], "relaxed_in": "r²SCAN+rVV10", "starting_structure": "a calculated one from the Alexandria database"}, "ground_state": {"method": "r²SCAN+rVV10", "program": "our DFT code", "energy_above_hull_meV_per_atom": 73, "magnetic_order": "none"}, "notes_on_the_results": {"notes": ["There are imaginary modes at 8 of the 8 wavevectors that were calculated. The lowest calculated mode is 24i cm⁻¹ at Γ. It has 74% of its kinetic energy on Au and 22% on Te, and moves the atoms mostly along b. Au moves furthest. So the crystal would probably distort at 0 K, unless zero-point motion prevents it. Heat can make such a structure stable, which harmonic phonons can't show.", "The sums over the modes don't count as values, since they need every mode to be real. With every imaginary mode, which is 3.7% of all, taken as a real one of the same size, the sums over the zone give a mean frequency of 81 cm⁻¹, a zero-point energy of 15.1 meV per atom, and at 298 K an entropy of 52.2 and a heat capacity of 24.6 J/(K·mol of atoms)."]}, "run_times": {"this_property": ["Our DFT code, r²SCAN+rVV10 single point, 97 runs: from 14 s (12 atoms, 192 k-points) to 5.7 min (24 atoms, 96 k-points) on 16 vCPUs, summing to 2.7 h.", "Our DFT code, r²SCAN DFPT permittivity and Born charges with their ground state (12 atoms, 72 k-points, 392-point k-mesh for the density and further k-points of its own for the field's response): 3.2 min on 16 vCPUs (AMD EPYC).", "phonopy, phonon spectrum and thermal properties from given force constants (12 atoms): 3 s on 4 vCPUs (AMD EPYC).", "phonopy, phonon density of states from given force constants (12 atoms): 2 s on 4 vCPUs (AMD EPYC).", "phonopy, phonon dispersion from given force constants (12 atoms): 2 s on 4 vCPUs (AMD EPYC).", "Together these used 44 vCPU-hours."]}}